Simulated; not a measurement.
{"formula": "LaIrZn11", "space_group": "C2/m", "property": "relaxed structure and formation energy", "method": {"name": "r²SCAN", "program": "dft", "known_error": "On alloys and other crystals with few anions or none in our tests, it missed measured formation enthalpies by 0.05 eV per atom and volumes by 1.5% on average. Its competing phases and elements may have used any of our builds. Put on one zero, their energies agreed within 0.13 meV per atom in nine of ten, but about one magnetic run in fifty ended in another state."}, "notes": ["A learned potential took the relaxation's first steps, and DFT finished it. No distortion of lower symmetry was looked for, except any that an order of spins or orbitals brings, so the crystal may be unstable against one.", "The values with spin–orbit coupling rest on a further run, with no atom moved. All the others leave it out.", "The hull is built from a list of measured and predicted phases of these elements, in the same method. Most of those were relaxed by a learned potential and then loosely by DFT, which in a few left the potential's cell as it was.", "In our tests the cohesive energies of 22 transition metals missed by 0.4 eV per atom on average, and a compound carries its elements' errors in proportion.", "The states at the Fermi level are averaged over about 0.1 eV.", "A label such as Zn1 counts that element's sites, in the structure's order.", "The formation energy is relative to double hcp La, fcc Ir and hcp Zn.", "Our list of phases has no other structure of this formula, so none was compared."], "structure": {"cell": {"a": 5.073, "b": 12.752, "c": 6.811, "beta": 111.5}, "sites": [["La", "2a", 0, 0, 0], ["Ir", "2c", 0, 0, 0.5], ["Zn", "2d", 0, 0.5, 0.5], ["Zn", "4e", 0.25, 0.25, 0], ["Zn", "8j", 0.1154, 0.3854, 0.2269], ["Zn", "8j", 0.1597, 0.1765, 0.3591]], "relaxed_in": "r²SCAN", "before_relaxation": {"source": "a calculated one from the Alexandria database", "space_group": "C2/m", "cell": {"a": 5.118, "b": 12.937, "c": 6.915, "beta": 111.59}, "sites": [["La", "2a", 0, 0, 0], ["Ir", "2c", 0, 0, 0.5], ["Zn", "2d", 0, 0.5, 0.5], ["Zn", "4e", 0.25, 0.25, 0], ["Zn", "8j", 0.1142, 0.3874, 0.2241], ["Zn", "8j", 0.1635, 0.1752, 0.3595]]}}, "values": {"formation_energy_eV_per_atom": -0.268, "energy_above_hull_meV_per_atom": 32, "cohesive_energy_eV_per_atom": 2.36, "band_gap_eV": 0.0, "states_at_fermi_level_per_eV_per_atom": 0.29, "unenhanced_sommerfeld_coefficient_mJ_per_K2_per_mol_of_atoms": 0.69, "density_g_per_cm3": 8.51, "volume_Å3_per_atom": 15.77, "magnetic_order": "none", "formation_energy_with_spin_orbit_eV_per_atom": -0.267, "band_gap_with_spin_orbit_eV": 0.0, "states_at_fermi_level_with_spin_orbit_per_eV_per_atom": 0.3, "dimensions_of_bonding": 3, "is_polar": false, "nearest_neighbours_Å": {"Ir–Zn": 2.54, "Zn–Zn": 2.54, "La–Zn": 3.2}, "neighbours": {"La": "18 Zn at 3.20 to 3.43 Å and 2 Ir at 3.41 Å", "Ir": "10 Zn (2 at 2.54, 4 at 2.60 and 4 at 2.69 Å) and 2 La at 3.41 Å [icosahedron]", "Zn1": "2 Ir at 2.54 Å, 8 Zn (4 at 2.60 and 4 at 2.78 Å) and 2 La at 3.42 Å [icosahedron]", "Zn2": "10 Zn at 2.54 to 2.81 Å and 2 La at 3.43 Å [icosahedron]", "Zn3": "9 Zn at 2.57 to 2.92 Å, 1 Ir at 2.60 Å and 2 La at 3.25 and 3.28 Å [distorted icosahedron]", "Zn4": "11 Zn at 2.60 to 3.15 Å, 1 Ir at 2.69 Å and 1 La at 3.20 Å"}, "lowest_mixture_of_other_formulas": [{"formula": "LaZn11", "space_group": "I4_1/amd", "share_of_atoms": 0.532, "formation_energy_eV_per_atom": -0.268, "structure_is_from": "the Materials Project"}, {"formula": "LaIr2Zn9", "space_group": "I4_1/amd", "share_of_atoms": 0.391, "formation_energy_eV_per_atom": -0.358, "structure_is_from": "Alexandria"}, {"formula": "Ir2Zn11", "space_group": "I-43m", "share_of_atoms": 0.077, "formation_energy_eV_per_atom": -0.225, "structure_is_from": "the Materials Project"}], "energy_above_that_mixture_meV_per_atom": 32}, "notes_on_the_results": {"notes": ["The relaxed crystal is itself among the listed phases, one from Alexandria.", "No lower state came from starting with parallel or opposed spins."]}, "run_times": {"relaxation_and_ground_state": ["The learned potential PET-MAD, first guess at the structure, which DFT may not use (13 atoms): 12 s on 4 vCPUs (AMD EPYC).", "r²SCAN single point, 2 runs (13 atoms): 17 s (192 k-points, light settings) and 22 s (48 k-points, spin-polarised) on 4 vCPUs (AMD EPYC).", "r²SCAN single point, 8 runs: from 12 s (13 atoms, 192 k-points, spin-polarised, light settings) to 25 s (26 atoms, 96 k-points, spin-polarised, light settings) on 16 vCPUs (AMD EPYC), summing to 2.3 min.", "r²SCAN relaxation, 2 runs (13 atoms, 4 steps): 20 s (240 k-points) and 26 s (450 k-points) on 16 vCPUs (AMD EPYC).", "r²SCAN single point with band energies (13 atoms, 240 k-points, bands at 338 k-points): 18 s on 16 vCPUs (AMD EPYC).", "r²SCAN single point with density of states (13 atoms, 108 k-points, 864-point k-mesh for the density of states): 12 s on 16 vCPUs (AMD EPYC).", "r²SCAN+SOC single point with density of states (13 atoms, 108 k-points, 864-point k-mesh for the density of states): 61 s on 16 vCPUs (AMD EPYC).", "Together these used 77 vCPU-minutes."]}}